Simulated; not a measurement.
{"formula": "Bi3AlO6", "space_group": "Cmc2_1", "property": "shifts of the vibrations at Γ with pressure", "method": {"name": "harmonic modes at Γ, from force constants by perturbation theory in r²SCAN, in cells with 2% less and more volume, with the shape and atoms relaxed", "program": "The DFT code, with our own scripts for the modes and their slopes", "known_error": "In our tests on 14 insulators without moments, half of 62 measured slopes, all under 10 cm⁻¹ per GPa, were met within 0.4, and nine in ten within 1.1."}, "notes": ["A Grüneisen parameter is −d ln ν/d ln V, and a slope is that times the frequency over the bulk modulus, both at zero pressure and 0 K.", "A line whose frequency is imaginary or zero is given no shift.", "In our tests, two codes' Grüneisen parameters differed by up to 0.15 for lines above 170 cm⁻¹, and mostly by up to 0.4 for those from 90 to 150, and none under 90 was compared. For a line near 90 cm⁻¹ that pressure softens fast, they were −5.9 and −4.4.", "Polar modes are taken at their transverse frequencies.", "A negative frequency is an imaginary one.", "The vibrations are calculated without spin–orbit coupling, which can shift them with such heavy atoms.", "The remaining notes are on the crystal's structure and ground state.", "With spin–orbit coupling a gap in r²SCAN is usually too narrow, so it needn't be nearer the real one than the gap without."], "caution": "Some of these results are doubtful; see the notes after them.", "values": {"highest_mode_slope_cm-1_per_GPa": null, "highest_mode_gruneisen_parameter": null, "least_gruneisen_parameter_of_modes_from_50_cm-1": null, "modes": [{"frequency_cm-1": -121, "symmetry": "B1", "allowed_in": "Raman and infrared", "gruneisen_parameter": null, "slope_cm-1_per_GPa": null, "kinetic_energy_and_motion": "O 79%, Bi 17%; turns AlO₄ groups"}, {"frequency_cm-1": -20, "symmetry": "B2", "allowed_in": "Raman and infrared", "gruneisen_parameter": null, "slope_cm-1_per_GPa": null, "kinetic_energy_and_motion": "Bi 48%, O 45%; stretches Bi–O"}, {"frequency_cm-1": -19, "symmetry": "A2", "allowed_in": "Raman", "gruneisen_parameter": null, "slope_cm-1_per_GPa": null, "kinetic_energy_and_motion": "Bi 89%"}, {"frequency_cm-1": 50, "symmetry": "A1", "allowed_in": "Raman and infrared", "gruneisen_parameter": null, "slope_cm-1_per_GPa": null, "kinetic_energy_and_motion": "Bi 80%, O 17%"}, {"frequency_cm-1": 65, "symmetry": "A2", "allowed_in": "Raman", "gruneisen_parameter": null, "slope_cm-1_per_GPa": null, "kinetic_energy_and_motion": "Bi 98%"}, {"frequency_cm-1": 73, "symmetry": "B1", "allowed_in": "Raman and infrared", "gruneisen_parameter": null, "slope_cm-1_per_GPa": null, "kinetic_energy_and_motion": "Bi 88%"}, {"frequency_cm-1": 74, "symmetry": "A1", "allowed_in": "Raman and infrared", "gruneisen_parameter": null, "slope_cm-1_per_GPa": null, "kinetic_energy_and_motion": "Bi 96%"}, {"frequency_cm-1": 79, "symmetry": "B1", "allowed_in": "Raman and infrared", "gruneisen_parameter": null, "slope_cm-1_per_GPa": null, "kinetic_energy_and_motion": "Bi 85%"}, {"frequency_cm-1": 80, "symmetry": "B2", "allowed_in": "Raman and infrared", "gruneisen_parameter": null, "slope_cm-1_per_GPa": null, "kinetic_energy_and_motion": "Bi 79%, O 16%"}, {"frequency_cm-1": 90, "symmetry": "A2", "allowed_in": "Raman", "gruneisen_parameter": null, "slope_cm-1_per_GPa": null, "kinetic_energy_and_motion": "Bi 88%"}, {"frequency_cm-1": 100, "symmetry": "B2", "allowed_in": "Raman and infrared", "gruneisen_parameter": null, "slope_cm-1_per_GPa": null, "kinetic_energy_and_motion": "Bi 73%, O 24%"}, {"frequency_cm-1": 104, "symmetry": "A1", "allowed_in": "Raman and infrared", "gruneisen_parameter": null, "slope_cm-1_per_GPa": null, "kinetic_energy_and_motion": "Bi 63%, O 25%"}, {"frequency_cm-1": 109, "symmetry": "A2", "allowed_in": "Raman", "gruneisen_parameter": null, "slope_cm-1_per_GPa": null, "kinetic_energy_and_motion": "Bi 95%"}, {"frequency_cm-1": 109, "symmetry": "B1", "allowed_in": "Raman and infrared", "gruneisen_parameter": null, "slope_cm-1_per_GPa": null, "kinetic_energy_and_motion": "O 62%, Bi 38%"}, {"frequency_cm-1": 110, "symmetry": "B2", "allowed_in": "Raman and infrared", "gruneisen_parameter": null, "slope_cm-1_per_GPa": null, "kinetic_energy_and_motion": "Bi 65%, O 27%"}, {"frequency_cm-1": 130, "symmetry": "A1", "allowed_in": "Raman and infrared", "gruneisen_parameter": null, "slope_cm-1_per_GPa": null, "kinetic_energy_and_motion": "Bi 55%, O 41%"}, {"frequency_cm-1": 138, "symmetry": "B2", "allowed_in": "Raman and infrared", "gruneisen_parameter": null, "slope_cm-1_per_GPa": null, "kinetic_energy_and_motion": "Bi 87%"}, {"frequency_cm-1": 141, "symmetry": "A2", "allowed_in": "Raman", "gruneisen_parameter": null, "slope_cm-1_per_GPa": null, "kinetic_energy_and_motion": "O 85%; turns AlO₄ groups"}, {"frequency_cm-1": 151, "symmetry": "A1", "allowed_in": "Raman and infrared", "gruneisen_parameter": null, "slope_cm-1_per_GPa": null, "kinetic_energy_and_motion": "Bi 61%, O 37%"}, {"frequency_cm-1": 153, "symmetry": "B1", "allowed_in": "Raman and infrared", "gruneisen_parameter": null, "slope_cm-1_per_GPa": null, "kinetic_energy_and_motion": "Bi 53%, O 45%"}, {"frequency_cm-1": 175, "symmetry": "A1", "allowed_in": "Raman and infrared", "gruneisen_parameter": null, "slope_cm-1_per_GPa": null, "kinetic_energy_and_motion": "O 56%, Bi 31%; shifts AlO₄ groups"}, {"frequency_cm-1": 184, "symmetry": "B2", "allowed_in": "Raman and infrared", "gruneisen_parameter": null, "slope_cm-1_per_GPa": null, "kinetic_energy_and_motion": "O 51%, Bi 44%"}, {"frequency_cm-1": 185, "symmetry": "A2", "allowed_in": "Raman", "gruneisen_parameter": null, "slope_cm-1_per_GPa": null, "kinetic_energy_and_motion": "O 81%"}, {"frequency_cm-1": 195, "symmetry": "B1", "allowed_in": "Raman and infrared", "gruneisen_parameter": null, "slope_cm-1_per_GPa": null, "kinetic_energy_and_motion": "O 72%, Bi 21%; stretches Bi–O"}, {"frequency_cm-1": 222, "symmetry": "A2", "allowed_in": "Raman", "gruneisen_parameter": null, "slope_cm-1_per_GPa": null, "kinetic_energy_and_motion": "O 94%; stretches Bi–O"}, {"frequency_cm-1": 227, "symmetry": "A1", "allowed_in": "Raman and infrared", "gruneisen_parameter": null, "slope_cm-1_per_GPa": null, "kinetic_energy_and_motion": "O 85%"}, {"frequency_cm-1": 235, "symmetry": "A2", "allowed_in": "Raman", "gruneisen_parameter": null, "slope_cm-1_per_GPa": null, "kinetic_energy_and_motion": "O 95%; stretches Bi–O"}, {"frequency_cm-1": 236, "symmetry": "B1", "allowed_in": "Raman and infrared", "gruneisen_parameter": null, "slope_cm-1_per_GPa": null, "kinetic_energy_and_motion": "O 93%; turns AlO₄ groups"}, {"frequency_cm-1": 237, "symmetry": "B2", "allowed_in": "Raman and infrared", "gruneisen_parameter": null, "slope_cm-1_per_GPa": null, "kinetic_energy_and_motion": "O 97%; bends AlO₄ groups"}, {"frequency_cm-1": 242, "symmetry": "A1", "allowed_in": "Raman and infrared", "gruneisen_parameter": null, "slope_cm-1_per_GPa": null, "kinetic_energy_and_motion": "O 87%; turns AlO₄ groups"}, {"frequency_cm-1": 249, "symmetry": "A1", "allowed_in": "Raman and infrared", "gruneisen_parameter": null, "slope_cm-1_per_GPa": null, "kinetic_energy_and_motion": "O 87%"}, {"frequency_cm-1": 263, "symmetry": "B2", "allowed_in": "Raman and infrared", "gruneisen_parameter": null, "slope_cm-1_per_GPa": null, "kinetic_energy_and_motion": "O 82%"}, {"frequency_cm-1": 279, "symmetry": "A2", "allowed_in": "Raman", "gruneisen_parameter": null, "slope_cm-1_per_GPa": null, "kinetic_energy_and_motion": "O 82%, Al 16%"}, {"frequency_cm-1": 289, "symmetry": "A1", "allowed_in": "Raman and infrared", "gruneisen_parameter": null, "slope_cm-1_per_GPa": null, "kinetic_energy_and_motion": "O 88%; stretches Bi–O"}, {"frequency_cm-1": 292, "symmetry": "B2", "allowed_in": "Raman and infrared", "gruneisen_parameter": null, "slope_cm-1_per_GPa": null, "kinetic_energy_and_motion": "O 79%"}, {"frequency_cm-1": 322, "symmetry": "B1", "allowed_in": "Raman and infrared", "gruneisen_parameter": null, "slope_cm-1_per_GPa": null, "kinetic_energy_and_motion": "O 95%; stretches Bi–O"}, {"frequency_cm-1": 342, "symmetry": "B2", "allowed_in": "Raman and infrared", "gruneisen_parameter": null, "slope_cm-1_per_GPa": null, "kinetic_energy_and_motion": "O 69%, Al 29%"}, {"frequency_cm-1": 344, "symmetry": "A2", "allowed_in": "Raman", "gruneisen_parameter": null, "slope_cm-1_per_GPa": null, "kinetic_energy_and_motion": "O 99%; bends AlO₄ groups"}, {"frequency_cm-1": 359, "symmetry": "A1", "allowed_in": "Raman and infrared", "gruneisen_parameter": null, "slope_cm-1_per_GPa": null, "kinetic_energy_and_motion": "O 78%, Al 21%; bends AlO₄ groups"}, {"frequency_cm-1": 368, "symmetry": "B1", "allowed_in": "Raman and infrared", "gruneisen_parameter": null, "slope_cm-1_per_GPa": null, "kinetic_energy_and_motion": "O 74%, Al 23%; bends AlO₄ groups"}, {"frequency_cm-1": 401, "symmetry": "A2", "allowed_in": "Raman", "gruneisen_parameter": null, "slope_cm-1_per_GPa": null, "kinetic_energy_and_motion": "O 80%, Al 18%; bends AlO₄ groups"}, {"frequency_cm-1": 412, "symmetry": "B1", "allowed_in": "Raman and infrared", "gruneisen_parameter": null, "slope_cm-1_per_GPa": null, "kinetic_energy_and_motion": "O 93%; stretches Bi–O"}, {"frequency_cm-1": 422, "symmetry": "B2", "allowed_in": "Raman and infrared", "gruneisen_parameter": null, "slope_cm-1_per_GPa": null, "kinetic_energy_and_motion": "O 84%; bends AlO₄ groups"}, {"frequency_cm-1": 432, "symmetry": "A1", "allowed_in": "Raman and infrared", "gruneisen_parameter": null, "slope_cm-1_per_GPa": null, "kinetic_energy_and_motion": "O 75%, Al 25%; bends AlO₄ groups"}, {"frequency_cm-1": 479, "symmetry": "B2", "allowed_in": "Raman and infrared", "gruneisen_parameter": null, "slope_cm-1_per_GPa": null, "kinetic_energy_and_motion": "O 93%; bends AlO₄ groups"}, {"frequency_cm-1": 506, "symmetry": "B1", "allowed_in": "Raman and infrared", "gruneisen_parameter": null, "slope_cm-1_per_GPa": null, "kinetic_energy_and_motion": "O 88%; stretches Bi–O"}, {"frequency_cm-1": 521, "symmetry": "A2", "allowed_in": "Raman", "gruneisen_parameter": null, "slope_cm-1_per_GPa": null, "kinetic_energy_and_motion": "O 98%; stretches Bi–O"}, {"frequency_cm-1": 549, "symmetry": "A1", "allowed_in": "Raman and infrared", "gruneisen_parameter": null, "slope_cm-1_per_GPa": null, "kinetic_energy_and_motion": "O 97%; stretches Bi–O"}, {"frequency_cm-1": 565, "symmetry": "B2", "allowed_in": "Raman and infrared", "gruneisen_parameter": null, "slope_cm-1_per_GPa": null, "kinetic_energy_and_motion": "O 94%; stretches Bi–O"}, {"frequency_cm-1": 626, "symmetry": "A1", "allowed_in": "Raman and infrared", "gruneisen_parameter": null, "slope_cm-1_per_GPa": null, "kinetic_energy_and_motion": "O 63%, Al 37%; stretches Al–O antisymmetrically"}, {"frequency_cm-1": 642, "symmetry": "B2", "allowed_in": "Raman and infrared", "gruneisen_parameter": null, "slope_cm-1_per_GPa": null, "kinetic_energy_and_motion": "O 65%, Al 35%; stretches Al–O antisymmetrically"}, {"frequency_cm-1": 654, "symmetry": "B1", "allowed_in": "Raman and infrared", "gruneisen_parameter": null, "slope_cm-1_per_GPa": null, "kinetic_energy_and_motion": "O 64%, Al 36%; stretches Al–O antisymmetrically"}, {"frequency_cm-1": 660, "symmetry": "A1", "allowed_in": "Raman and infrared", "gruneisen_parameter": null, "slope_cm-1_per_GPa": null, "kinetic_energy_and_motion": "O 95%; stretches Al–O"}, {"frequency_cm-1": 668, "symmetry": "B2", "allowed_in": "Raman and infrared", "gruneisen_parameter": null, "slope_cm-1_per_GPa": null, "kinetic_energy_and_motion": "O 98%; stretches Al–O symmetrically"}, {"frequency_cm-1": 672, "symmetry": "A2", "allowed_in": "Raman", "gruneisen_parameter": null, "slope_cm-1_per_GPa": null, "kinetic_energy_and_motion": "O 58%, Al 42%; stretches Al–O antisymmetrically"}, {"frequency_cm-1": 748, "symmetry": "B2", "allowed_in": "Raman and infrared", "gruneisen_parameter": null, "slope_cm-1_per_GPa": null, "kinetic_energy_and_motion": "O 52%, Al 48%; stretches Al–O antisymmetrically"}, {"frequency_cm-1": 752, "symmetry": "A1", "allowed_in": "Raman and infrared", "gruneisen_parameter": null, "slope_cm-1_per_GPa": null, "kinetic_energy_and_motion": "O 52%, Al 48%; stretches Al–O antisymmetrically"}], "bulk_modulus_GPa": 39, "percent_change_of_axes_for_1_percent_of_volume": {"a": 0.57, "b": 0.78, "c": -0.35}}, "structure": {"cell": {"a": 9.379, "b": 11.699, "c": 5.453}, "sites": [["Bi", "4a", 0, 0.1037, 0], ["Bi", "8b", 0.1919, 0.3851, -0.0128], ["Al", "4a", 0, 0.3031, 0.5456], ["O", "4a", 0, 0.2757, 0.2301], ["O", "4a", 0, 0.4387, 0.6906], ["O", "8b", 0.1574, 0.246, 0.6874], ["O", "8b", 0.1538, 0.028, 0.2507]], "relaxed_in": "r²SCAN", "starting_structure": "a calculated one from the Alexandria database"}, "ground_state": {"method": "r²SCAN", "program": "dft", "energy_above_hull_meV_per_atom": 85, "magnetic_order": "none"}, "notes_on_the_results": {"notes": ["The lines at 50, 73, 80, 100, 109, 110, 130, 151, 184, 185, 235, 249, 263, 368 and 660 cm⁻¹ move too unevenly on the two sides to have a single slope. Squeezing and stretching give Grüneisen parameters of 2.90 and −8.92 at 50 cm⁻¹; 2.56 and 0.32 at 73 cm⁻¹; −0.74 and −4.21 at 80 cm⁻¹; −1.18 and −3.29 at 100 cm⁻¹; 16.24 and 4.78 at 109 cm⁻¹; 4.77 and 1.56 at 110 cm⁻¹; 2.79 and 0.56 at 130 cm⁻¹; 0.58 and −1.31 at 151 cm⁻¹; −0.76 and −1.67 at 184 cm⁻¹; 1.01 and −0.24 at 185 cm⁻¹; 1.50 and −0.13 at 235 cm⁻¹; −0.96 and −2.50 at 249 cm⁻¹; 1.01 and 0.23 at 263 cm⁻¹; −1.25 and −0.75 at 368 cm⁻¹; 0.58 and 0.34 at 660 cm⁻¹. Any other figure for such a line is the mean of the two sides', and counts as no value.", "An imaginary frequency means that in r²SCAN the crystal would distort along that vibration. Moving the atoms along the vibration at 121i cm⁻¹ would lower the space group to Cc.", "No shift counts as a value, since the structure is unstable as calculated.", "Its harmonic spectrum, by frozen waves, has a mode of 121i cm⁻¹ at Γ, so the crystal may distort at 0 K, and all of this is for the undistorted structure.", "The remaining notes are on the crystal's structure and ground state.", "Without spin–orbit coupling, a wide gap in r²SCAN of an oxide of Bi is typically within about 10% of the measured edge of absorption."]}, "run_times": {"this_property": ["r²SCAN relaxation in a fixed cell, 8 runs (20 atoms, 128 k-points): from 14 s (1 step) to 45 s (7 steps) on 16 vCPUs (AMD EPYC), summing to 4.2 min.", "r²SCAN DFPT Γ-point phonons with their ground state, 3 runs (20 atoms, 32 k-points): 28 to 43 s each on 16 vCPUs (AMD EPYC), summing to 1.8 min.", "Together these used 97 vCPU-minutes."]}}